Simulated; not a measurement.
{"formula": "TiVFe", "space_group": "Cmcm", "property": "Bader charges", "method": {"name": "r²SCAN, with Bader's analysis of the density", "program": "our DFT code", "known_error": "In our tests on over 100 crystals, our DFT code's and VASP's mean charges of an element differed by 0.01 e in the median, and by about 0.3 e at most, in perchlorates, where our DFT code's match a calculation with all the electrons."}, "notes": ["A Bader charge is not an oxidation state: in a salt it's usually smaller, and in an alloy it also counts how the atoms share the space.", "Our own script averages the atoms' charges, and gives any maximum of the density on a bond between two like atoms of a non-metal or metalloid to those atoms.", "Electrons between the atoms, as in an electride, count as an atom's unless the density has a maximum there.", "The remaining notes are on the crystal's structure and ground state.", "r²SCAN puts the magnetic metals Cr, Fe and Co too low in energy beside many of their compounds, so one that has been made can seem unstable, most of all where that element is among its competing phases.", "r²SCAN can give a metal moments that are too large, or that the real one lacks, and can choose the wrong order."], "structure": {"cell": {"a": 4.191, "b": 9.153, "c": 4.18}, "sites": [["Ti", "4c", 0, 0.094, 0.25], ["V", "4c", 0, 0.4094, 0.25], ["Fe", "4c", 0, 0.7505, 0.25]], "relaxed_in": "r²SCAN", "starting_structure": "a calculated one from the Alexandria database"}, "values": {"mean_charges_e": {"Ti": 1.03, "V": 0.13, "Fe": -1.16}, "mean_basin_volumes_Å3": {"Ti": 10.6, "V": 13.5, "Fe": 16.0}}, "ground_state": {"method": "r²SCAN", "program": "our DFT code", "energy_above_hull_meV_per_atom": 74, "magnetic_order": "antiferromagnetic"}, "notes_on_the_results": {"notes": ["The remaining notes are on the crystal's structure and ground state.", "Another structure of this formula, one built by analogy with a form of ZrVFe, in space group Amm2, lies 35 meV per atom below the crystal."]}, "run_times": {"this_property": ["Our DFT code, r²SCAN single point with Bader charges (12 atoms, 576 k-points, spin-polarised): 78 s on 16 vCPUs (Intel Xeon)."]}}